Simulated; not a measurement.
{"film": "amorphous Y₂Si₂O₇", "guest": "Mo", "method": "Plane-wave PAW DFT in our DFT code, at Γ, in fixed periodic cells with one added atom of the guest. Many starts were proposed by a learned potential, and r²SCAN found every structure here, with a cutoff of 330 eV, coarse grids and a held total spin. Energies are single points at those structures, with a free spin and the program's search for lower electronic states, in r²SCAN, r²SCAN+rVV10 and PBEsol at 570 eV, and in HSE06 and DD-PBE0 at 510 eV. (The cutoffs are smooth, and the program's warnings quote their upper ends, 10% higher.) Another method may prefer another site, spin or path than r²SCAN's. DD-PBE0 is PBE0 with 1/ε∞ of exact exchange, here 0.32. A full shell with a wide gap was tested for a magnetic state only in r²SCAN. There is no spin–orbit coupling, and no thermal or zero-point term. A cell's highest filled and lowest empty Kohn–Sham levels are given where they lie at the guest, shifted for its images, which can put them outside the gap.", "cells": "The film is modelled by 5 periodic cells, with no surface, which were chosen from 8 for a low energy and a wide gap. They were quenched from the melt, with springs to keep hot anions from pairing: 5 by the learned potential NEP89, under 1 GPa, at a median of about 9 K/ps. The learned potential PET-MAD-S 1.6 then annealed each briefly and kept whichever of 210 or more local disturbances lowered it, and r²SCAN+rVV10 relaxed it to zero stress. This record uses 2 of them.", "check_against_measurements": "We found no measured energy of solution or charge level to check these against. Ten ions' bonds in silica, two silicate glasses and As₂Se₃ were a mean of 3.7% from those in X-ray absorption, and mostly too long, which missed our mark of 3%. The measured ions have compensating charges nearby, which these lack, and six are in a glass of another composition.", "known_errors": "Cells scatter by a median 0.14 eV, and in 10 trials another seed's first search moved the stablest energy by a mean of 0.15 eV (each about 6% of a typical one), and at worst by 0.65 eV. In cells four times as large, 9 energies at charge +1 moved by a mean of 0.02 eV (about 1%), 16 at +2 by 0.10 eV (2%), and 10 at higher charges by 0.25 eV (5%), and at worst by 0.53 eV. About a tenth of charged sites have a potential that is centred away from the guest, and can be further off. VASP's r²SCAN, at the same structures, differed from 21 energies of solution by a mean of 0.04 eV (1.5%). A search twice as hard found a site over 0.1 eV lower for 16 of 81 charges, and ended that much higher for 3. Real films have rarer and deeper sites, and other defects, than a few small cells do, and their density may differ.", "film_alone": {"atoms_in_a_cell": {"O": 70, "Si": 20, "Y": 20}, "density_g_per_cm3": 4.04, "r²SCAN_permittivity_at_Γ_as_a_median_of_three_cells": {"static": 10.99, "optical": 3.09}, "gap_at_Γ_eV": {"r²SCAN": 4.9, "r²SCAN+rVV10": 4.79, "PBEsol": 4.26, "HSE06": 6.02, "DD-PBE0": 7.46}}, "definitions": "An energy of solution is that of moving one atom from its own crystal (bcc Mo, relaxed in each semilocal method on a dense mesh), or from the vacuum, to the lowest site found in a cell. Any electrons go to or from the middle of that method's gap. A real contact sets another Fermi level, and each eV higher adds the charge × 1 eV, so a negative energy needn't mean that the metal dissolves. A charge is the whole cell's, and needn't be the guest's oxidation state. Its images are corrected by Kumagai and Oba's scheme. Charges from 0 to +5 were tried. A learned potential relaxed over 100 starts in a cell, in its voids and its bonds, and at each charge r²SCAN relaxed the lowest few and some others. In cell 1 r²SCAN also started from low sites found there for Ru, W and Ir. In cell 2 r²SCAN also started from low sites found there for Al, Co, Ni and Ru. The guest replaces no atom, so a slow reaction with the film could end lower. A charge has values only if r²SCAN leaves no loose electron, hole or spin in the film in at least half of the cells, though the film's own bonds may take up or give a pair of electrons. A level under 0 or over the gap lies in a band. Two of the film's atoms count as bonded up to 0.33 Å over their covalent radii's sum, unless both are Si, Ge, B or P and they share two or more N, O or C neighbours. A bond is listed as broken or made only if their distance also changes by over 0.5 Å, and a metal's contacts with metals, Si or Ge aren't listed.", "stablest_charge_at_mid-gap": {"r²SCAN": "+3", "r²SCAN+rVV10": "+3", "PBEsol": "+3", "HSE06": "+3", "DD-PBE0": "+3"}, "its_mean_energy_of_solution_eV": {"from_its_crystal": {"r²SCAN+rVV10": 0.1, "PBEsol": 1.11}, "from_the_free_atom": {"r²SCAN": -5.27, "r²SCAN+rVV10": -5.89, "PBEsol": -6.0, "HSE06": -5.72, "DD-PBE0": -6.07}}, "references'_moments_μB": {"the_free_atom": 6.0}, "mean_charge_levels_over_the_valence_edge_eV": {"r²SCAN": {"+5/+4": 0.85, "+4/+3": 1.8, "+3/+2": 3.25, "+2/+1": 3.48, "+1/0": 3.58}, "r²SCAN+rVV10": {"+5/+4": 0.85, "+4/+3": 1.78, "+3/+2": 3.24, "+2/+1": 3.48, "+1/0": 3.57}, "PBEsol": {"+5/+4": 0.94, "+4/+3": 1.83, "+3/0": 2.95}, "HSE06": {"+5/+4": 1.51, "+4/+3": 2.56, "+3/+2": 4.03, "+2/+1": 4.38, "+1/0": 4.38}, "DD-PBE0": {"+5/+4": 2.2, "+4/+3": 3.3, "+3/+2": 4.82, "+2/0": 5.29}}, "methods_agree_on": {"the_stablest_charge": true, "the_sign_from_its_crystal": true, "the_sign_from_the_free_atom": true}, "by_charge": {"0": {"mean_from_its_crystal_eV": {"r²SCAN": 3.31, "r²SCAN+rVV10": 3.21, "PBEsol": 3.56}, "mean_from_the_free_atom_eV": {"r²SCAN": -2.3, "r²SCAN+rVV10": -2.78, "PBEsol": -3.56, "HSE06": -1.96, "DD-PBE0": -1.85}, "r²SCAN_lowest_sites": {"cell 1": {"from_its_crystal_eV": 3.14, "film's_bonds_changed": {"broken": {"Y–O": 9, "Si–O": 1}, "made": {"Y–O": 8}}, "neighbours_Å": "O 1.99, O 2.20, O 2.20, O 2.37, Si 2.38", "guest's_Bader_charge_e": 1.05, "cell's_moment_μB": 2.0, "guest's_Hirshfeld_moment_μB": 1.63, "highest_filled_level": {"over_the_film's_valence_edge_eV": 3.14, "share_on_the_guest": 0.57}, "lowest_empty_level": {"over_the_film's_valence_edge_eV": 4.78, "share_on_the_guest": 0.48}, "atoms_within_3.6_Å_of_the_guest_xyz": "O 1.89 -0.62 -0.15; O -0.03 -1.20 1.84; O -2.13 0.48 -0.30; O -0.01 0.41 -2.33; Si 0.90 1.96 1.01; Y -0.97 0.43 3.04; Si -0.52 -2.72 1.80; Si -3.08 0.72 0.98; Y 2.27 -1.02 -2.28; O -0.17 3.22 1.05; Si 0.91 1.63 -2.91; O -2.83 -0.41 2.07; O 2.34 2.61 0.53; O 1.08 1.96 2.77; O 0.40 -3.51 0.69; Y -2.44 0.94 -2.47"}, "cell 2": {"from_its_crystal_eV": 3.49, "film's_bonds_changed": {"broken": {"Y–O": 15, "Si–O": 3}, "made": {"Y–O": 17, "Si–O": 2}}, "neighbours_Å": "O 2.05, O 2.23, O 2.27, Si 2.38, O 2.40, O 2.46", "guest's_Bader_charge_e": 1.05, "cell's_moment_μB": 2.0, "guest's_Hirshfeld_moment_μB": 1.6, "highest_filled_level": {"over_the_film's_valence_edge_eV": 2.82, "share_on_the_guest": 0.58}, "lowest_empty_level": {"over_the_film's_valence_edge_eV": 4.36, "share_on_the_guest": 0.55}, "atoms_within_3.6_Å_of_the_guest_xyz": "O 0.05 1.59 -1.28; O 2.17 0.27 0.41; O 0.42 -1.08 -1.95; Si -2.11 -1.07 -0.24; O 0.29 -1.87 1.47; O -0.35 2.08 1.26; Y 1.62 2.40 0.29; Y 2.74 -0.88 -1.36; Y -1.85 2.70 -0.41; O -1.96 -2.59 0.55; O -2.49 -1.31 -1.83; Si -1.17 -2.58 1.95; Si 1.85 -2.41 1.70; Y 0.28 0.69 -3.41; Si -0.13 2.08 2.87"}}}, "+1": {"mean_from_its_crystal_eV": {"r²SCAN": 2.18, "r²SCAN+rVV10": 2.03, "PBEsol": 2.78}, "mean_from_the_free_atom_eV": {"r²SCAN": -3.43, "r²SCAN+rVV10": -3.95, "PBEsol": -4.34, "HSE06": -3.33, "DD-PBE0": -3.38}, "r²SCAN_lowest_sites": {"cell 1": {"from_its_crystal_eV": 2.12, "charge_correction_in_that_eV": 0.12, "film's_bonds_changed": {"broken": {"Y–O": 9, "Si–O": 1}, "made": {"Y–O": 9}}, "neighbours_Å": "O 1.98, O 2.13, O 2.19, O 2.24, Si 2.49", "guest's_Bader_charge_e": 1.42, "cell's_moment_μB": 3.0, "guest's_Hirshfeld_moment_μB": 2.39, "highest_filled_level": {"over_the_film's_valence_edge_eV": 2.24, "share_on_the_guest": 0.67}, "lowest_empty_level": {"over_the_film's_valence_edge_eV": 3.81, "share_on_the_guest": 0.57}, "atoms_within_3.6_Å_of_the_guest_xyz": "O 1.89 -0.59 -0.08; O -0.20 -1.03 1.86; O -2.11 0.57 -0.19; O 0.01 0.44 -2.20; Si 0.92 2.02 1.14; Si -0.58 -2.60 1.87; Y 2.31 -1.00 -2.21; Si -3.11 0.76 1.05; Si 0.93 1.66 -2.80; O -0.19 3.22 1.11; O 0.36 -3.40 0.80; O 0.70 -2.42 -2.51; O 2.33 2.62 0.60; Y -2.46 0.99 -2.39; O 1.04 1.91 2.83"}, "cell 2": {"from_its_crystal_eV": 2.24, "charge_correction_in_that_eV": 0.18, "film's_bonds_changed": {"broken": {"Y–O": 19, "Si–O": 1}, "made": {"Y–O": 18, "Si–O": 2}}, "neighbours_Å": "O 2.09, O 2.14, O 2.16, O 2.19, Y 2.85", "guest's_Bader_charge_e": 1.07, "cell's_moment_μB": 3.0, "guest's_Hirshfeld_moment_μB": 2.55, "highest_filled_level": {"over_the_film's_valence_edge_eV": 3.08, "share_on_the_guest": 0.5}, "atoms_within_3.6_Å_of_the_guest_xyz": "O -1.68 -1.04 0.66; O 2.09 0.28 -0.41; O -0.82 -0.10 -1.99; O 0.46 0.08 2.13; Y -0.18 -2.84 0.19; O 1.19 2.62 -0.76; O 1.68 -2.09 1.33; Si -0.30 -1.45 -2.74; Si 2.37 1.63 -1.23; Si 1.28 -1.22 2.65; O -1.28 2.80 -0.93; Si -3.22 -0.73 0.42; O 1.33 -1.49 -2.87; Y -2.46 1.38 -2.14; O -1.69 2.41 1.99"}}}, "+2": {"mean_from_its_crystal_eV": {"r²SCAN": 1.15, "r²SCAN+rVV10": 0.95, "PBEsol": 2.05}, "mean_from_the_free_atom_eV": {"r²SCAN": -4.46, "r²SCAN+rVV10": -5.04, "PBEsol": -5.07, "HSE06": -4.7, "DD-PBE0": -4.98}, "r²SCAN_lowest_sites": {"cell 1": {"from_its_crystal_eV": 1.2, "charge_correction_in_that_eV": 0.57, "film's_bonds_changed": {"broken": {"Y–O": 10, "Si–O": 1}, "made": {"Y–O": 6, "Si–O": 1}}, "neighbours_Å": "O 2.12, O 2.14, O 2.15, O 2.17, O 2.23", "guest's_Bader_charge_e": 1.39, "cell's_moment_μB": 4.0, "guest's_Hirshfeld_moment_μB": 2.97, "highest_filled_level": {"over_the_film's_valence_edge_eV": 2.66, "share_on_the_guest": 0.52}, "atoms_within_3.6_Å_of_the_guest_xyz": "O 2.03 0.43 -0.44; O 0.90 -1.93 -0.25; O -0.49 -0.85 1.91; O -0.06 2.16 0.19; O -0.15 0.63 -2.13; Si -1.55 2.76 -0.05; Y -1.32 -2.80 0.94; O -2.72 1.81 0.53; Y -2.41 0.47 2.27; Si 0.61 -2.95 -1.50; Y 3.06 -1.29 0.69; Y 2.17 2.59 -0.65; Y 2.38 -0.42 -2.46; O 2.63 0.29 2.26; Si -0.94 1.89 -2.78; O 0.74 -2.04 -2.84"}, "cell 2": {"from_its_crystal_eV": 1.1, "charge_correction_in_that_eV": 0.56, "film's_bonds_changed": {"broken": {"Si–O": 1, "Y–O": 18}, "made": {"Y–O": 19, "Si–O": 1}}, "neighbours_Å": "O 2.05, O 2.15, O 2.16, O 2.16", "guest's_Bader_charge_e": 1.46, "cell's_moment_μB": 4.0, "guest's_Hirshfeld_moment_μB": 3.3, "highest_filled_level": {"over_the_film's_valence_edge_eV": 1.99, "share_on_the_guest": 0.72}, "atoms_within_3.6_Å_of_the_guest_xyz": "O -1.67 -0.77 0.91; O 2.03 0.41 -0.57; O -0.87 -0.17 -1.97; O 0.58 0.34 2.06; O 1.93 -1.75 1.28; Si 1.41 -0.93 2.60; O -1.29 2.77 -0.87; O 1.29 2.84 -0.78; Si -3.17 -0.60 0.40; Si -0.30 -1.38 -2.93; Si 2.44 1.80 -1.28; O 1.33 -1.39 -2.80"}}}, "+3": {"mean_from_its_crystal_eV": {"r²SCAN+rVV10": 0.1, "PBEsol": 1.11}, "mean_from_the_free_atom_eV": {"r²SCAN": -5.27, "r²SCAN+rVV10": -5.89, "PBEsol": -6.0, "HSE06": -5.72, "DD-PBE0": -6.07}, "r²SCAN_lowest_sites": {"cell 1": {"from_its_crystal_eV": 0.58, "charge_correction_in_that_eV": 1.25, "film's_bonds_changed": {"broken": {"Y–O": 10, "Si–O": 1}, "made": {"Y–O": 6, "Si–O": 1}}, "neighbours_Å": "O 1.96, O 2.03, O 2.13, O 2.15, O 2.17", "guest's_Bader_charge_e": 1.84, "cell's_moment_μB": 3.0, "guest's_Hirshfeld_moment_μB": 2.37, "highest_filled_level": {"over_the_film's_valence_edge_eV": 1.51, "share_on_the_guest": 0.63}, "lowest_empty_level": {"over_the_film's_valence_edge_eV": 3.42, "share_on_the_guest": 0.5}, "atoms_within_3.6_Å_of_the_guest_xyz": "O 1.86 0.37 -0.46; O -0.65 -0.81 1.74; O 0.80 -1.96 -0.25; O -0.12 2.14 0.18; O -0.29 0.57 -2.08; Si -1.65 2.67 -0.03; O -2.73 1.57 0.47; O 2.50 0.22 2.22; Y 3.00 -1.38 0.69; Si 0.50 -2.99 -1.50; Y 2.09 2.58 -0.67; Y -1.46 -2.95 0.94; Y 2.29 -0.50 -2.49; Si -1.06 1.83 -2.76; Y -2.59 0.44 2.37; O 0.63 -2.09 -2.84"}, "cell 2": {"charge_correction_in_that_eV": 0.69, "film's_bonds_changed": {"broken": {"Y–O": 26, "Si–O": 1}, "made": {"Y–O": 22, "Si–O": 2}}, "neighbours_Å": "O 2.11, O 2.11, O 2.14, O 2.16, O 2.21, O 2.24", "guest's_Bader_charge_e": 1.94, "cell's_moment_μB": 3.0, "guest's_Hirshfeld_moment_μB": 2.42, "highest_filled_level": {"over_the_film's_valence_edge_eV": 1.51, "share_on_the_guest": 0.65}, "lowest_empty_level": {"over_the_film's_valence_edge_eV": 3.89, "share_on_the_guest": 0.63}, "atoms_within_3.6_Å_of_the_guest_xyz": "O -1.79 0.29 1.08; O -0.09 1.98 -0.73; O 1.67 -0.35 -1.29; O 0.80 -1.38 1.45; O -1.12 -1.46 -1.22; O 0.32 1.40 1.71; Si 0.39 2.70 0.63; Si -1.28 0.80 2.57; O 3.12 0.24 0.82; Si 3.16 0.17 -0.78; O -2.02 1.23 -2.34; Si 0.93 -1.11 3.06; Y -3.32 0.88 -0.56; Si -2.42 -2.43 -0.92; O -0.27 -0.10 3.55; Y -1.16 -0.65 -3.33"}}}, "+4": {"mean_from_its_crystal_eV": {"r²SCAN+rVV10": 0.71, "PBEsol": 1.42}, "mean_from_the_free_atom_eV": {"r²SCAN": -4.62, "r²SCAN+rVV10": -5.27, "PBEsol": -5.7, "HSE06": -5.27, "DD-PBE0": -5.64}, "r²SCAN_lowest_sites": {"cell 1": {"from_its_crystal_eV": 1.23, "charge_correction_in_that_eV": 2.21, "film's_bonds_changed": {"broken": {"Y–O": 9, "Si–O": 1}, "made": {"Y–O": 5, "Si–O": 1}}, "neighbours_Å": "O 1.85, O 1.92, O 2.00, O 2.10, O 2.16", "guest's_Bader_charge_e": 2.22, "cell's_moment_μB": 2.0, "guest's_Hirshfeld_moment_μB": 1.59, "highest_filled_level": {"over_the_film's_valence_edge_eV": 0.87, "share_on_the_guest": 0.6}, "lowest_empty_level": {"over_the_film's_valence_edge_eV": 2.33, "share_on_the_guest": 0.57}}, "cell 2": {"charge_correction_in_that_eV": 1.51, "film's_bonds_changed": {"broken": {"Y–O": 25, "Si–O": 1}, "made": {"Y–O": 21, "Si–O": 2}}, "neighbours_Å": "O 1.91, O 2.01, O 2.04, O 2.10, O 2.14, O 2.25", "guest's_Bader_charge_e": 2.31, "cell's_moment_μB": 2.0, "guest's_Hirshfeld_moment_μB": 1.61, "highest_filled_level": {"over_the_film's_valence_edge_eV": 0.62, "share_on_the_guest": 0.62}, "lowest_empty_level": {"over_the_film's_valence_edge_eV": 1.92, "share_on_the_guest": 0.6}}}}, "+5": {"mean_from_its_crystal_eV": {"r²SCAN": 2.59, "r²SCAN+rVV10": 2.26, "PBEsol": 2.61}, "mean_from_the_free_atom_eV": {"r²SCAN+rVV10": -3.73, "PBEsol": -4.5, "HSE06": -3.77, "DD-PBE0": -4.11}, "r²SCAN_lowest_sites": {"cell 1": {"from_its_crystal_eV": 2.71, "charge_correction_in_that_eV": 3.49, "film's_bonds_changed": {"broken": {"Y–O": 9, "Si–O": 1}, "made": {"Y–O": 5, "Si–O": 1}}, "neighbours_Å": "O 1.78, O 1.82, O 1.97, O 2.01, O 2.07", "guest's_Bader_charge_e": 2.55, "cell's_moment_μB": 1.0, "guest's_Hirshfeld_moment_μB": 0.82, "highest_filled_level": {"over_the_film's_valence_edge_eV": -0.59, "share_on_the_guest": 0.62}, "lowest_empty_level": {"over_the_film's_valence_edge_eV": 1.05, "share_on_the_guest": 0.59}, "atoms_within_3.6_Å_of_the_guest_xyz": "O -0.67 -0.71 1.48; O 1.76 0.37 -0.23; O -0.63 0.42 -1.82; O -0.20 1.98 0.25; O 0.85 -1.84 -0.46; Si -1.75 2.57 0.12; O -2.79 1.44 0.60; Y 2.24 -0.72 -2.37; O 2.46 0.13 2.32; Si -1.26 1.76 -2.60; Y 2.09 2.63 -0.54; Si 0.38 -3.05 -1.50; Y 3.06 -1.52 0.84"}, "cell 2": {"charge_correction_in_that_eV": 2.62, "film's_bonds_changed": {"broken": {"Y–O": 25, "Si–O": 1}, "made": {"Y–O": 19, "Si–O": 2}}, "neighbours_Å": "O 1.82, O 1.91, O 2.00, O 2.02, O 2.03, O 2.35", "guest's_Bader_charge_e": 2.62, "cell's_moment_μB": 1.0, "guest's_Hirshfeld_moment_μB": 0.83, "highest_filled_level": {"over_the_film's_valence_edge_eV": -0.78, "share_on_the_guest": 0.62}, "lowest_empty_level": {"over_the_film's_valence_edge_eV": 0.63, "share_on_the_guest": 0.6}, "atoms_within_3.6_Å_of_the_guest_xyz": "O 0.04 1.71 -0.63; O 0.69 -1.11 1.39; O -1.68 0.38 1.01; O -1.05 -1.30 -1.14; O 1.61 -0.32 -1.19; O 0.36 1.51 1.76; Si 0.46 2.76 0.64; Si -1.29 0.92 2.56; O 3.12 0.32 0.83; Si 3.16 0.26 -0.77; O -1.98 1.31 -2.30; Si 0.91 -0.95 3.08; Si -2.42 -2.28 -0.91; O -0.29 0.03 3.58"}}}}, "doubts": ["Some of these results are doubtful; see the notes after them."], "notes_on_the_results": {"doubts": ["At charge +1 in cell 2, the film ends 0.08 eV lower in r²SCAN once the guest is taken out again, and that gain isn't counted."]}, "run_times": ["the guest's starting places, by geometry alone, 2 runs: 20 to 34 s each on 4 vCPUs (Intel Xeon).", "relaxations with a learned potential, and not DFT, 24 runs (111 atoms): 4 to 45 s each on one shared H100.", "relaxations at each charge, in r²SCAN at the searches' cutoff, in our DFT code, 2 runs (111 atoms): 323 to 379 s each on one H100.", "relaxations at each charge, in r²SCAN at the searches' cutoff, in our DFT code, 13 runs (111 atoms): 603 to 2,698 s each on 4 vCPUs (AMD EPYC 9755).", "relaxations of the film with the guest taken out, in r²SCAN at the searches' cutoff, in our DFT code, 14 runs (110 atoms): 148 to 742 s each on 4 vCPUs (AMD EPYC 9755).", "single points in r²SCAN, with the search for lower states, in our DFT code, 14 runs (110 atoms): 68 to 712 s each on 8 vCPUs (AMD EPYC 9755).", "single points in r²SCAN, then r²SCAN+rVV10, then PBEsol, with the search for lower states, in our DFT code, 14 runs (110 to 111 atoms): 135 to 416 s each on 8 vCPUs (AMD EPYC 9755, Intel Xeon).", "single points in HSE06, then DD-PBE0, with the search for lower states, in our DFT code, 2 runs (110 atoms): 15 to 20 s each on one H200.", "single points in HSE06, then DD-PBE0, with the search for lower states, in our DFT code, 12 runs (111 atoms): 27 to 46 s each on one H100.", "the free atom in r²SCAN, in our DFT code (1 atoms): 24 s on 8 vCPUs (AMD EPYC).", "the free atom in r²SCAN+rVV10, in our DFT code (1 atoms): 32 s on 8 vCPUs (AMD EPYC).", "the free atom in PBEsol, in our DFT code (1 atoms): 15 s on 8 vCPUs (AMD EPYC).", "the free atom in HSE06, in our DFT code (1 atoms): 23 s on 8 vCPUs (AMD EPYC).", "the free atom in DD-PBE0, in our DFT code (1 atoms): 37 s on 8 vCPUs (Intel Xeon).", "the guest's own crystal, relaxed in r²SCAN, in our DFT code (1 atoms): 11 s on 8 vCPUs (AMD EPYC).", "the guest's own crystal, relaxed in r²SCAN+rVV10, in our DFT code (1 atoms): 14 s on 8 vCPUs (AMD EPYC).", "the guest's own crystal, relaxed in PBEsol, in our DFT code (1 atoms): 8 s on 8 vCPUs (AMD EPYC)."]}